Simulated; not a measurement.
{"formula": "Ba2AuP", "space_group": "R3m", "property": "relaxed structure and formation energy", "method": {"name": "r²SCAN+rVV10", "program": "our DFT code"}, "notes": ["A learned potential took the relaxation's first steps, and DFT finished it. No distortion of lower symmetry was looked for, except any that an order of spins or orbitals brings, so the crystal may be unstable against one.", "The values with spin–orbit coupling rest on a further run, with no atom moved. All the others leave it out. In our tests on six compounds, our DFT code and VASP differed by 0.01 eV per atom on average in the coupling's effect on the formation energy.", "The hull is built from a list of measured and predicted phases of these elements, in the same method. Most of those were relaxed by a learned potential and then loosely by DFT, which in a few left the potential's cell as it was.", "In our tests the cohesive energies of 22 transition metals missed by 0.4 eV per atom on average, and a compound carries its elements' errors in proportion.", "A label such as Ba1 counts that element's sites, in the structure's order.", "The formation energy is relative to bcc Ba, fcc Au and black P (measured enthalpies usually start from red P or else from white P, which lies higher)."], "caution": "Some of these results are doubtful; see the notes after them.", "structure": {"cell": {"a": 4.596, "c": 23.549}, "sites": [["Ba", "3a", 0, 0, 0], ["Ba", "3a", 0, 0, 0.1875], ["Au", "3a", 0, 0, 0.4279], ["P", "3a", 0, 0, 0.5932]], "relaxed_in": "r²SCAN+rVV10", "before_relaxation": {"source": "a calculated one from the Alexandria database", "space_group": "R3m", "cell": {"a": 4.654, "c": 24.153}, "sites": [["Ba", "3a", 0, 0, 0], ["Ba", "3a", 0, 0, 0.1907], ["Au", "3a", 0, 0, 0.4296], ["P", "3a", 0, 0, 0.5948]]}}, "values": {"formation_energy_eV_per_atom": -0.992, "energy_above_hull_meV_per_atom": 102, "cohesive_energy_eV_per_atom": 3.95, "band_gap_eV": 0.9, "gap_is_direct": false, "least_direct_gap_eV": 0.99, "density_g_per_cm3": 5.81, "volume_Å3_per_atom": 35.89, "magnetic_order": "none", "formation_energy_with_spin_orbit_eV_per_atom": -0.965, "band_gap_with_spin_orbit_eV": 0.84, "least_direct_gap_with_spin_orbit_eV": 0.95, "dimensions_of_bonding": 3, "is_polar": true, "nearest_neighbours_Å": {"Ba–P": 3.15, "Ba–Au": 3.44}, "neighbours": {"Ba1": "3 P at 3.17 Å and 3 Au at 3.46 Å", "Ba2": "3 P at 3.15 Å and 3 Au at 3.44 Å", "Au": "6 Ba (3 at 3.44 and 3 at 3.46 Å)", "P": "6 Ba (3 at 3.15 and 3 at 3.17 Å) [PBa₆ octahedron, angles 87 to 94°]"}, "lowest_mixture_of_other_formulas": [{"formula": "Ba8AuP5", "space_group": "I-4", "share_of_atoms": 0.7, "formation_energy_eV_per_atom": -1.233, "structure_is_from": "Alexandria"}, {"formula": "BaAu2", "space_group": "P6/mmm", "share_of_atoms": 0.3, "formation_energy_eV_per_atom": -0.771, "structure_is_from": "the Materials Project"}], "energy_above_that_mixture_meV_per_atom": 102}, "notes_on_the_results": {"notes": ["Through its 3 P, each Ba shares edges with 3 Ba, and corners with 9 Ba (Ba–P–Ba 93 to 180°). That count leaves out Au.", "Another structure of this formula, one built by analogy with a form of Ba₂AuAs, in space group Fm-3m, lies 69 meV per atom below the crystal. That structure has a formation energy of −1.061 eV per atom and 30.0 Å³ per atom, and is listed with 4 atoms in its primitive cell. On its own mesh of k-points, that structure's gap is 1.1 eV in r²SCAN+rVV10.", "No moments survive from a start with parallel spins.", "The band gap is indirect, from the zone-boundary point k = (0.5, 0, 0.5) to the zone-boundary point k = (0, 0.5, 1). The least direct gap lies at the zone-boundary point k = (0, 0.5, 1). Here k is in the reciprocal axes of the conventional cell.", "At its size, the gap in r²SCAN+rVV10 is typically 20 to 40% too narrow, by our tests, and can be under half the real one."], "on_the_method": {"known_error": "On compounds with a large volume per atom in our tests, it missed measured formation enthalpies by 0.06 eV per atom and volumes by 1.7% on average. Its competing phases and elements may have used any of our builds. Put on one zero, their energies agreed within 0.13 meV per atom in nine of ten, but about one magnetic run in fifty ended in another state."}}, "run_times": {"relaxation_and_ground_state": ["The learned potential PET-MAD, first guess at the structure, which DFT may not use (4 atoms): 14 s on 4 vCPUs (AMD EPYC).", "Our DFT code, r²SCAN+rVV10 single point, 2 runs (4 atoms): 7 s (108 k-points) and 9 s (64 k-points, spin-polarised) on 4 vCPUs (AMD EPYC).", "Our DFT code, r²SCAN+rVV10 relaxation, 2 runs (4 atoms): 14 s (256 k-points, 2 steps) and 15 s (196 k-points, 5 steps) on 4 vCPUs (AMD EPYC).", "Our DFT code, r²SCAN+rVV10 single point with band energies, 2 runs (4 atoms, 196 k-points): 12 s (bands at 26 k-points) and 18 s (bands at 98 k-points) on 4 vCPUs (AMD EPYC).", "Our DFT code, r²SCAN+rVV10+SOC single point with band energies (4 atoms, 108 k-points, bands at 10 k-points): 13 s on 4 vCPUs (AMD EPYC).", "Together these used 6.8 vCPU-minutes."]}}